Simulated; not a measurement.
{"material": "Pt(111) on Sr-ended SrZrO₃(101) (orthorhombic perovskite structure)", "family": "metal films on oxides and halides", "design": {"metal": "Pt(111)", "substrate": "SrZrO3(101):Sr"}, "interface": "Pt(111) on Sr-ended SrZrO₃(101) (orthorhombic perovskite structure)", "metal_structure": "fcc", "model": "A clean film on a clean face, at 0 K. It is strained to a common cell with at least six of its atoms to a layer, and never to a smaller one or a multiple of that, even where the two lattices match, so it usually meets the face at many different sites. The work of adhesion is the work to part them, or twice the metal's surface energy if that is less. The contact angle follows from it by the Young–Dupré equation.", "method": "r²SCAN+rVV10 with PAW at 450 eV, in the DFT code. The learned potential PET-MAD searched for the face's reconstruction and the film's placing, and DFT relaxed the lowest that it found, with the ceramic's lower half held and the film's outer layers rigid. There is no dipole correction. Each material's crystal and surface energy, and an insulator's band edges, were calculated once beforehand, and aren't among this design's timed runs.", "check_against_measurements": {"summary": "The work of adhesion was compared with published wetting, mostly read at second hand (Harding 1970, Ogino 1973, Li 1992, Gladkikh 2015, and others). Nearly all is of liquid drops, whose works were divided by 0.78, the median ratio of the liquids' measured tensions to the calculated surface energies. On 46 pairs, changes were 0.73 J/m² off, against 0.84 for predicting none, but changes of substrate alone were no better than predicting none, and Fe, Co and Ni on silica came out about 1 J/m² too low. So the least change is supported only for a change of metal. A single contact angle, fitted to all pairs, does better, at 0.60. Pairs that reacted in the laboratory were left out, though some are allowed here, such as Ti on MgO. The angle was not scored, and the height and the barrier are unchecked. Three pairs that were found later, on Y₂O₃ and BaTiO₃, were missed by 0.4 to 0.6 J/m², and leave those figures nearly as they are. Only 16 of the listed crystals were compared, so the rest are unchecked, as are films of Sb, Bi and compounds.", "properties": {"work of adhesion": {"bar": "missed, with an error in a change of 0.73 J/m² where at most 0.45 was allowed, and 73% of signs right where 80% were needed", "least_change_taken_as_resolved": "0.8 J/m²"}}, "failed": {"a work of adhesion's change between two substrates": "an error in a change of 0.68 J/m², against a bar of 0.45 and 0.60 for predicting no change"}}, "warnings": ["This face's ending names its highest atoms, or an ionic crystal's highest cation, which needn't make up its whole outer plane."], "work_of_adhesion_J_per_m2": 1.19, "work_to_part_J_per_m2": 1.19, "work_to_part_before_sides_relax_J_per_m2": 1.95, "work_to_part_by_PET_MAD_J_per_m2": 0.91, "given_back_as_sides_relax_J_per_m2": {"film": 0.63, "ceramic": 0.13}, "contact_angle_degrees": 116, "metal_surface_energy_J_per_m2": 2.1, "ceramic_surface_energy_mean_of_both_faces_J_per_m2": 1.44, "first_layer_above_highest_ceramic_atom_angstrom": 2.47, "first_layer_to_nearest_ceramic_atom": {"Pt–Sr": {"least_angstrom": 2.92, "mean_angstrom": 3.18, "film_atoms": 21, "film_atoms_near_the_least": 15, "near_means_within_angstrom": 0.35}, "Pt–O": {"least_angstrom": 2.09, "mean_angstrom": 3.01, "film_atoms": 21, "film_atoms_near_the_least": 7, "near_means_within_angstrom": 0.35}, "Pt–Zr": {"least_angstrom": 4.0, "mean_angstrom": 4.84, "film_atoms": 21, "film_atoms_near_the_least": 7, "near_means_within_angstrom": 0.35}}, "in_the_top_angstrom_of_a_cell_of_the_bare_face": "4 O and 4 Sr", "area_angstrom2": 134.3, "film_principal_strains": [0.0206, -0.0609], "angle_as_laid_between_film_shortest_in_plane_bond_and_face_shortest_repeat_degrees": 0.0, "k_mesh": [3, 2, 1], "electron_barrier_with_HSE06_edges_eV": 2.51, "ceramic_HSE06_gap_on_its_mesh_eV": 5.34, "barrier_range_over_the_middle_atoms_eV": 0.81, "barrier_definition": "The bulk's HSE06 conduction edge, lined up on the electrostatic potential at the slab's middle atoms, less the slab's r²SCAN+rVV10 Fermi level. The range is the span of those atoms' line-ups. That span is between single sites of a thin, relaxed slab, and isn't the mean's error. In 173 test designs the innermost atoms alone moved the mean by at most about 0.25 eV.", "bulk_HSE06_and_r2SCAN_edges_seconds_on_16_CPUs": 61, "crystals": ["SrZrO₃ is indexed in Pnma, with a = 5.824 Å, b = 8.187 Å, c = 5.776 Å, as DFT relaxed it. It started from the Crystallography Open Database's entry 1528398, which PET-MAD relaxed first."], "structure_relaxed_by_PET_MAD": {"cell_angstrom": [[0.0, -8.187, 0.0], [16.406, 0.0, 0.0], [0.0, 0.0, 27.272]], "elements": ["Sr", "Sr", "Sr", "Sr", "O", "O", "O", "O", "O", "O", "O", "O", "Sr", "Sr", "Sr", "Sr", "O", "O", "O", "O", "O", "O", "O", "O", "Zr", "Zr", "Zr", "Zr", "Zr", "Zr", "Zr", "Zr", "O", "O", "O", "O", "O", "O", "O", "O", "Sr", "Sr", "Sr", "Sr", "O", "O", "O", "O", "O", "O", "O", "O", "Sr", "Sr", "Sr", "Sr", "O", "O", "O", "O", "O", "O", "O", "O", "Zr", "Zr", "Zr", "Zr", "Zr", "Zr", "Zr", "Zr", "O", "O", "O", "O", "O", "O", "O", "O", "Pt", "Pt", "Pt", "Pt", "Pt", "Pt", "Pt", "Pt", "Pt", "Pt", "Pt", "Pt", "Pt", "Pt", "Pt", "Pt", "Pt", "Pt", "Pt", "Pt", "Pt", "Pt", "Pt", "Pt", "Pt", "Pt", "Pt", "Pt", "Pt", "Pt", "Pt", "Pt", "Pt", "Pt", "Pt", "Pt", "Pt", "Pt", "Pt", "Pt", "Pt", "Pt", "Pt", "Pt", "Pt", "Pt", "Pt", "Pt", "Pt", "Pt", "Pt", "Pt", "Pt", "Pt", "Pt", "Pt", "Pt", "Pt", "Pt", "Pt", "Pt", "Pt", "Pt", "Pt", "Pt", "Pt", "Pt", "Pt", "Pt", "Pt", "Pt", "Pt", "Pt", "Pt", "Pt", "Pt", "Pt", "Pt", "Pt", "Pt", "Pt", "Pt", "Pt", "Pt"], "positions_angstrom": [[14.366, -6.217, 11.791], [6.299, -6.114, 11.854], [10.5, -6.185, 11.913], [1.876, -6.14, 11.969], [12.647, -3.876, 12.03], [4.287, -3.886, 12.072], [12.539, -0.26, 11.946], [4.26, -0.229, 12.06], [16.168, -4.482, 12.049], [8.116, -4.307, 12.076], [16.151, -7.93, 12.057], [8.198, -7.852, 12.076], [10.534, -1.982, 11.997], [2.31, -2.052, 11.968], [14.472, -1.963, 11.967], [6.301, -2.068, 11.987], [8.518, -2.029, 10.401], [0.274, -2.062, 10.416], [10.333, -4.425, 10.211], [2.093, -4.425, 10.215], [10.32, -7.852, 10.144], [2.096, -7.86, 10.213], [12.628, -6.14, 10.114], [4.509, -6.142, 10.126], [8.305, -0.007, 10.042], [0.075, -0.04, 10.017], [8.315, -4.057, 10.048], [0.055, -4.078, 10.028], [12.37, -8.245, 9.969], [4.159, -8.202, 10.025], [12.377, -4.06, 9.985], [4.155, -4.083, 10.029], [11.957, -2.068, 9.706], [3.773, -2.049, 9.765], [14.424, -3.818, 9.676], [6.221, -3.779, 9.816], [14.432, -0.291, 9.696], [6.221, -0.305, 9.821], [16.217, -6.156, 9.672], [7.987, -6.125, 9.677], [10.238, -6.141, 8.07], [2.035, -6.141, 8.07], [14.284, -6.141, 8.014], [6.082, -6.141, 8.014], [8.586, -3.769, 7.916], [0.383, -3.769, 7.916], [8.586, -0.325, 7.916], [0.383, -0.325, 7.916], [12.092, -4.418, 7.914], [3.889, -4.418, 7.914], [12.092, -7.863, 7.914], [3.889, -7.863, 7.914], [14.596, -2.047, 7.815], [6.393, -2.047, 7.815], [10.456, -2.051, 7.576], [2.253, -2.051, 7.576], [12.546, -2.051, 6.148], [4.343, -2.051, 6.148], [14.458, -4.208, 6.286], [6.255, -4.208, 6.286], [14.457, -8.082, 6.282], [6.254, -8.082, 6.282], [8.42, -6.143, 6.198], [0.217, -6.143, 6.198], [12.399, -8.124, 5.964], [4.196, -8.124, 5.964], [8.329, -0.016, 5.985], [0.126, -0.016, 5.985], [8.323, -4.082, 5.985], [0.12, -4.082, 5.985], [12.395, -4.167, 5.963], [4.192, -4.167, 5.963], [16.303, -2.052, 5.69], [8.1, -2.052, 5.69], [10.363, -3.95, 5.731], [2.16, -3.95, 5.731], [10.367, -0.163, 5.724], [2.164, -0.163, 5.724], [12.426, -6.146, 5.5], [4.224, -6.146, 5.5], [18.147, -14.369, 14.948], [18.131, -8.926, 14.805], [20.439, -7.606, 14.012], [18.164, -11.657, 14.768], [20.41, -10.25, 14.943], [22.656, -8.782, 14.886], [24.952, -7.403, 14.122], [20.489, -12.906, 14.072], [22.723, -11.533, 14.906], [24.977, -10.042, 14.84], [27.248, -8.552, 14.872], [29.663, -7.239, 14.637], [22.767, -14.222, 14.836], [25.01, -12.79, 14.117], [27.268, -11.329, 14.902], [29.586, -9.899, 14.896], [15.922, -7.568, 14.151], [27.426, -13.995, 14.833], [29.542, -12.535, 14.035], [15.803, -10.25, 14.809], [15.878, -12.866, 14.131], [15.992, -14.897, 16.617], [16.115, -9.308, 17.252], [18.404, -7.707, 17.274], [16.148, -12.162, 16.821], [18.511, -10.47, 17.206], [20.807, -8.847, 17.213], [23.043, -7.344, 17.258], [18.505, -13.198, 17.326], [20.843, -11.774, 17.15], [23.176, -10.137, 17.223], [25.463, -8.588, 17.18], [27.74, -7.025, 17.243], [20.581, -14.456, 16.241], [23.201, -12.896, 17.278], [25.522, -11.466, 17.126], [27.858, -9.801, 17.221], [30.167, -8.11, 17.193], [25.3, -14.198, 16.36], [27.921, -12.562, 17.268], [30.262, -10.974, 17.229], [30.205, -13.465, 16.327], [14.511, -6.773, 19.505], [14.511, -9.502, 19.505], [16.855, -7.943, 19.505], [14.511, -12.231, 19.505], [16.855, -10.672, 19.505], [19.199, -9.112, 19.505], [21.542, -7.553, 19.505], [16.855, -13.401, 19.505], [19.199, -11.842, 19.505], [21.542, -10.282, 19.505], [23.886, -8.722, 19.505], [26.23, -7.163, 19.505], [19.199, -14.571, 19.505], [21.542, -13.011, 19.505], [23.886, -11.452, 19.505], [26.23, -9.892, 19.505], [28.573, -8.333, 19.505], [23.886, -14.181, 19.505], [26.23, -12.621, 19.505], [28.573, -11.062, 19.505], [28.573, -13.791, 19.505], [17.636, -14.701, 21.772], [17.636, -9.242, 21.772], [19.98, -7.683, 21.772], [17.636, -11.971, 21.772], [19.98, -10.412, 21.772], [22.324, -8.852, 21.772], [24.667, -7.293, 21.772], [19.98, -13.141, 21.772], [22.324, -11.582, 21.772], [24.667, -10.022, 21.772], [27.011, -8.462, 21.772], [29.354, -6.903, 21.772], [22.324, -14.311, 21.772], [24.667, -12.751, 21.772], [27.011, -11.192, 21.772], [29.354, -9.632, 21.772], [15.292, -8.073, 21.772], [27.011, -13.921, 21.772], [29.354, -12.361, 21.772], [15.292, -10.802, 21.772], [15.292, -13.531, 21.772]]}, "structure_relaxed_by_DFT": {"cell_angstrom": [[0.0, -8.187, 0.0], [16.406, 0.0, 0.0], [0.0, 0.0, 27.272]], "elements": ["Sr", "Sr", "Sr", "Sr", "O", "O", "O", "O", "O", "O", "O", "O", "Sr", "Sr", "Sr", "Sr", "O", "O", "O", "O", "O", "O", "O", "O", "Zr", "Zr", "Zr", "Zr", "Zr", "Zr", "Zr", "Zr", "O", "O", "O", "O", "O", "O", "O", "O", "Sr", "Sr", "Sr", "Sr", "O", "O", "O", "O", "O", "O", "O", "O", "Sr", "Sr", "Sr", "Sr", "O", "O", "O", "O", "O", "O", "O", "O", "Zr", "Zr", "Zr", "Zr", "Zr", "Zr", "Zr", "Zr", "O", "O", "O", "O", "O", "O", "O", "O", "Pt", "Pt", "Pt", "Pt", "Pt", "Pt", "Pt", "Pt", "Pt", "Pt", "Pt", "Pt", "Pt", "Pt", "Pt", "Pt", "Pt", "Pt", "Pt", "Pt", "Pt", "Pt", "Pt", "Pt", "Pt", "Pt", "Pt", "Pt", "Pt", "Pt", "Pt", "Pt", "Pt", "Pt", "Pt", "Pt", "Pt", "Pt", "Pt", "Pt", "Pt", "Pt", "Pt", "Pt", "Pt", "Pt", "Pt", "Pt", "Pt", "Pt", "Pt", "Pt", "Pt", "Pt", "Pt", "Pt", "Pt", "Pt", "Pt", "Pt", "Pt", "Pt", "Pt", "Pt", "Pt", "Pt", "Pt", "Pt", "Pt", "Pt", "Pt", "Pt", "Pt", "Pt", "Pt", "Pt", "Pt", "Pt", "Pt", "Pt", "Pt", "Pt", "Pt", "Pt"], "positions_angstrom": [[14.376, -6.202, 11.766], [6.301, -6.122, 11.806], [10.472, -6.211, 11.87], [1.819, -6.136, 11.927], [12.646, -3.824, 12.01], [4.301, -3.882, 12.059], [12.544, -0.276, 11.926], [4.278, -0.26, 12.044], [16.174, -4.496, 12.056], [8.082, -4.311, 12.063], [16.116, -7.917, 12.059], [8.215, -7.804, 12.063], [10.548, -2.0, 11.941], [2.323, -2.063, 11.924], [14.482, -1.952, 11.934], [6.296, -2.07, 11.942], [8.488, -2.026, 10.408], [0.258, -2.06, 10.431], [10.329, -4.387, 10.235], [2.094, -4.388, 10.226], [10.32, -7.888, 10.131], [2.094, -7.897, 10.232], [12.596, -6.137, 10.123], [4.476, -6.145, 10.127], [8.308, -0.01, 10.017], [0.071, -0.043, 10.004], [8.313, -4.055, 10.021], [0.054, -4.071, 10.021], [12.376, -8.244, 9.95], [4.156, -8.202, 9.995], [12.379, -4.057, 9.963], [4.156, -4.088, 9.998], [11.982, -2.066, 9.676], [3.809, -2.051, 9.746], [14.425, -3.834, 9.686], [6.221, -3.803, 9.811], [14.434, -0.272, 9.687], [6.223, -0.278, 9.828], [16.243, -6.155, 9.691], [8.005, -6.122, 9.678], [10.238, -6.141, 8.07], [2.035, -6.141, 8.07], [14.284, -6.141, 8.014], [6.082, -6.141, 8.014], [8.586, -3.769, 7.916], [0.383, -3.769, 7.916], [8.586, -0.325, 7.916], [0.383, -0.325, 7.916], [12.092, -4.418, 7.914], [3.889, -4.418, 7.914], [12.092, -7.863, 7.914], [3.889, -7.863, 7.914], [14.596, -2.047, 7.815], [6.393, -2.047, 7.815], [10.456, -2.051, 7.576], [2.253, -2.051, 7.576], [12.546, -2.051, 6.148], [4.343, -2.051, 6.148], [14.458, -4.208, 6.286], [6.255, -4.208, 6.286], [14.457, -8.082, 6.282], [6.254, -8.082, 6.282], [8.42, -6.143, 6.198], [0.217, -6.143, 6.198], [12.399, -8.124, 5.964], [4.196, -8.124, 5.964], [8.329, -0.016, 5.985], [0.126, -0.016, 5.985], [8.323, -4.082, 5.985], [0.12, -4.082, 5.985], [12.395, -4.167, 5.963], [4.192, -4.167, 5.963], [16.303, -2.052, 5.69], [8.1, -2.052, 5.69], [10.363, -3.95, 5.731], [2.16, -3.95, 5.731], [10.367, -0.163, 5.724], [2.164, -0.163, 5.724], [12.426, -6.146, 5.5], [4.224, -6.146, 5.5], [18.154, -14.406, 14.844], [18.082, -8.957, 14.719], [20.416, -7.586, 13.941], [18.114, -11.683, 14.712], [20.382, -10.243, 14.856], [22.647, -8.759, 14.798], [24.954, -7.351, 14.101], [20.459, -12.929, 14.005], [22.699, -11.498, 14.825], [24.965, -10.019, 14.764], [27.261, -8.508, 14.768], [29.642, -7.191, 14.542], [22.756, -14.181, 14.774], [25.01, -12.774, 14.072], [27.281, -11.266, 14.835], [29.593, -9.85, 14.816], [15.878, -7.54, 14.2], [27.422, -13.943, 14.751], [29.554, -12.505, 13.996], [15.782, -10.296, 14.733], [15.814, -12.939, 14.199], [16.062, -14.826, 16.684], [16.153, -9.274, 17.112], [18.479, -7.715, 17.127], [16.181, -12.088, 16.919], [18.54, -10.45, 17.084], [20.856, -8.851, 17.09], [23.101, -7.338, 17.12], [18.523, -13.195, 17.164], [20.86, -11.783, 17.04], [23.218, -10.12, 17.104], [25.495, -8.545, 17.048], [27.812, -7.015, 17.109], [20.618, -14.46, 16.198], [23.218, -12.872, 17.152], [25.569, -11.443, 17.027], [27.876, -9.765, 17.107], [30.207, -8.096, 17.052], [25.361, -14.131, 16.351], [27.972, -12.557, 17.131], [30.274, -10.937, 17.107], [30.276, -13.443, 16.259], [14.531, -6.792, 19.365], [14.531, -9.522, 19.365], [16.875, -7.962, 19.365], [14.531, -12.251, 19.365], [16.875, -10.691, 19.365], [19.219, -9.132, 19.365], [21.562, -7.572, 19.365], [16.875, -13.42, 19.365], [19.219, -11.861, 19.365], [21.562, -10.301, 19.365], [23.906, -8.742, 19.365], [26.25, -7.182, 19.365], [19.219, -14.59, 19.365], [21.562, -13.03, 19.365], [23.906, -11.471, 19.365], [26.25, -9.912, 19.365], [28.593, -8.352, 19.365], [23.906, -14.2, 19.365], [26.25, -12.641, 19.365], [28.593, -11.081, 19.365], [28.593, -13.81, 19.365], [17.656, -14.72, 21.631], [17.656, -9.262, 21.631], [20.0, -7.702, 21.631], [17.656, -11.991, 21.631], [20.0, -10.431, 21.631], [22.344, -8.872, 21.631], [24.687, -7.312, 21.631], [20.0, -13.16, 21.631], [22.344, -11.601, 21.631], [24.687, -10.041, 21.631], [27.031, -8.482, 21.631], [29.374, -6.922, 21.631], [22.344, -14.33, 21.631], [24.687, -12.771, 21.631], [27.031, -11.211, 21.631], [29.374, -9.652, 21.631], [15.312, -8.092, 21.631], [27.031, -13.94, 21.631], [29.374, -12.381, 21.631], [15.312, -10.821, 21.631], [15.312, -13.55, 21.631]]}, "run_times": ["search of a film's placings with PET-MAD (164 atoms): 177 s on 16 vCPUs (AMD EPYC).", "r²SCAN+rVV10 relaxation of a slab, 5 runs (80 to 164 atoms): 78 to 2,565 s each on 16 vCPUs (AMD EPYC, Intel Xeon).", "r²SCAN+rVV10 levels of a slab (164 atoms): 236 s on 16 vCPUs (Intel Xeon)."]}